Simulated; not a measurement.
{"formula": "PNF2", "space_group": "Cmc2_1", "property": "second-order optical susceptibility", "method": {"name": "r²SCAN perturbation theory to third order, for the electrons at low frequency with the ions held, on the structure from r²SCAN+rVV10", "program": "The DFT code, with our own scripts for the figures over directions", "known_error": "In our tests on 17 crystals with gaps over 1.5 eV in r²SCAN, a main entry was typically 15% from the one measured with infrared light and at worst 3 times it, in NaNO₂, and small entries were far rougher."}, "notes": ["The response has local fields but no excitons, and keeps r²SCAN's own gap, which is about 6.6 eV on its k-mesh, though a mesh can miss the band edges.", "d is half of χ⁽²⁾, in Voigt's notation with x, y and z along a, b and c. Symmetry, and Kleinman's at low frequency, gives the entries that aren't listed, and all change sign in the inverted crystal.", "A powder's d is Kurtz and Perry's root mean square over orientations, which ignores phase matching. The largest d is a size, without its sign.", "Miller's ratio is the powder's d over the cube of the mean linear susceptibility.", "The remaining notes are on the crystal's structure and ground state.", "The gap of a halide in r²SCAN+rVV10 is typically 25 to 35% too narrow, by our tests."], "structure": {"cell": {"a": 8.373, "b": 5.143, "c": 4.907}, "sites": [["P", "4a", 0, 0.144, 0], ["N", "4a", 0, 0.0999, 0.3135], ["F", "8b", 0.1399, 0.3279, 0.9304]], "relaxed_in": "r²SCAN+rVV10", "starting_structure": "a calculated one from the Materials Project"}, "values": {"powder_d_pm_per_V": 0.91, "largest_d_with_pump_and_harmonic_polarised_alike_pm_per_V": 2.15, "light_polarised_for_that_d": "along c", "d_pm_per_V": {"d33": 2.15, "d32": -0.7, "d31": -0.22}, "refractive_indices_for_light_polarised": {"along a": 1.415, "along b": 1.477, "along c": 1.64}, "miller_ratio_pm_per_V": 0.425}, "measured": ["Measured on (NPF2)4 (P21/c): refractive index 1.428 (at 589 nm, middle principal value, 293 K).", "Measured on (PNF2)4 (monoclinic, P21/c): refractive index 1.428 (single crystal, middle principal value).", "Measured on (PNF2)4 (monoclinic, P21/c): refractive index 1.463 (single crystal, greatest principal value).", "Measured on (PNF2)4 (monoclinic, P21/c): refractive index 1.379 (single crystal, least principal value)."], "ground_state": {"method": "r²SCAN+rVV10", "program": "dft", "energy_above_hull_meV_per_atom": 0, "magnetic_order": "none"}, "run_times": {"this_property": ["r²SCAN DFPT Raman tensors and χ⁽²⁾ with their ground state (8 atoms, 4×4×4 k-mesh, 4×4×4 k-mesh for the density and further k-points of its own for the field's response): 13 s on 16 vCPUs (AMD EPYC)."]}}